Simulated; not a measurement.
{"material": "amorphous Ta₀.₉Y₀.₁O₂.₄ on GaN", "family": "amorphous insulators on GaN and silicon carbide", "design": {"channel": "GaN", "host": "Ta", "guest": "Y", "share": 0.1, "nitrogen": 0}, "what": "one cell of amorphous Ta₀.₉Y₀.₁O₂.₄", "formula": "Ta27Y3O72", "method": "Quenched from the melt with the learned potential PET-MAD, which also gave the vibrations, and relaxed with its cell in r²SCAN (our DFT code). The gap with vibrations is from one snapshot, so its difference from the gap at rest is noisy. A gap is at Γ. It passes over one filled level for every 20 anions, and up to as many empty ones that are spread over fewer than ten atoms. The optical permittivity is from r²SCAN in VASP.", "check_against_measurements": {"summary": "Barriers for holes were compared with 18 photoemission values from three groups, mostly of simple oxides on GaN. A change of insulator within one group's values was 0.63 eV off, against 1.03 eV for predicting no change, but among the metal oxides alone it was hardly better than predicting no change. Barriers for electrons failed the same check (1.6 eV off, no better than no change), and oxynitrides, the interface's own dipole and the other properties are unchecked.", "properties": {"barrier for holes": {"bar": "missed, with an error in a change of 0.63 eV, where 0.5 was allowed and predicting no change gives 1.03", "least_change_taken_as_resolved": "0.65 eV"}}, "failed": {"barrier for electrons": "an error in a change of 1.63 eV, against a bar of 0.50 and 1.60 for predicting no change"}}, "known_limit": "Against 12 measured cases on GaN and SiC, ten of this method's conduction edges were within about 0.8 eV, as often high as low. MgO's was about 3 eV too low, and that of an oxide of Al and Ti 1.5 eV too high. So a change in the barrier for electrons between insulators was no better than predicting none.", "caveats": ["By our own rule, a cell is partly crystallised if its cations' strongest Bragg peak is over half a perfect crystal's. Glassy ones have 0.15 to 0.4 of it, and some lie between.", "The hybrid's gaps of these glasses can miss those of real films by about 2 eV either way. Silica's is 9.9 eV against a measured 8.9 (Afanas'ev and Stesmans, 2000), and MgO's barriers on GaN are 2.3 eV for holes and 0.1 for electrons, against a measured 1.2 and 2.8 (Supardan and colleagues, 2019)."], "quench_ps": 13.8, "partly_crystallised": false, "density_g_cm3": 6.699, "optical_permittivity_zz": 3.865, "gap_ev": {"r2scan": 3.892, "hse06": 4.959, "dielectric_dependent_pbe0": 5.807, "dielectric_dependent_pbe0_with_vibrations": 5.648}, "cations": {"Ta": {"anions_around": 5.741, "median_bond_angstrom": 1.97}, "Y": {"anions_around": 6.333, "median_bond_angstrom": 2.286}}, "largest_force_left_ev_angstrom": 0.043, "structure_from_learned_potential": {"lattice_angstrom": [[11.637, 0.0, 0.0], [0.0, 11.637, 0.0], [0.0, 0.0, 11.637]], "sites_fractional": [["Ta", 0.6389, 0.0798, 0.4379], ["Ta", 0.1391, 0.3675, 0.5691], ["O", 0.6413, 0.5108, 0.0809], ["O", 0.7265, 0.1811, 0.9743], ["Ta", 0.298, 0.0048, 0.9054], ["O", 0.3162, 0.3368, 0.8306], ["O", 0.6891, 0.8197, 0.0004], ["Ta", 0.8119, 0.3267, 0.9186], ["O", 0.6412, 0.3242, 0.2631], ["O", 0.104, 0.527, 0.5327], ["Ta", 0.5652, 0.5088, 0.9068], ["O", 0.0415, 0.6979, 0.1393], ["O", 0.119, 0.8971, 0.223], ["O", 0.5253, 0.9829, 0.3848], ["Y", 0.5248, 0.8301, 0.6105], ["Ta", 0.8279, 0.2782, 0.6198], ["O", 0.5644, 0.2149, 0.4398], ["O", 0.6709, 0.6177, 0.8581], ["O", 0.047, 0.7554, 0.5872], ["O", 0.7924, 0.1494, 0.7263], ["Ta", 0.4334, 0.6139, 0.365], ["O", 0.9195, 0.0703, 0.0564], ["O", 0.2729, 0.9921, 0.7497], ["O", 0.8666, 0.6498, 0.468], ["O", 0.257, 0.6706, 0.1094], ["O", 0.6304, 0.3553, 0.9206], ["O", 0.6418, 0.0067, 0.5949], ["O", 0.3495, 0.8134, 0.242], ["Ta", 0.3914, 0.301, 0.6796], ["O", 0.2242, 0.8233, 0.4162], ["Ta", 0.1942, 0.738, 0.2361], ["Ta", 0.5602, 0.186, 0.9167], ["O", 0.8645, 0.8686, 0.1476], ["Ta", 0.7538, 0.758, 0.8662], ["Ta", 0.1536, 0.6751, 0.4936], ["O", 0.3536, 0.8727, 0.9631], ["O", 0.5398, 0.2153, 0.0863], ["O", 0.8103, 0.3651, 0.7604], ["O", 0.1475, 0.2888, 0.9837], ["Y", 0.4255, 0.7353, 0.0799], ["Ta", 0.7065, 0.6529, 0.4304], ["O", 0.7294, 0.3589, 0.5265], ["O", 0.1175, 0.1532, 0.1684], ["O", 0.8645, 0.9359, 0.6403], ["Ta", 0.7374, 0.4552, 0.1872], ["O", 0.3189, 0.0189, 0.2541], ["O", 0.8234, 0.133, 0.5099], ["O", 0.4817, 0.4817, 0.7666], ["O", 0.4061, 0.1156, 0.9369], ["O", 0.2952, 0.656, 0.5752], ["Ta", 0.1801, 0.4159, 0.8778], ["O", 0.6729, 0.0274, 0.1156], ["Ta", 0.9534, 0.0283, 0.5064], ["Ta", 0.8822, 0.7756, 0.5868], ["O", 0.1454, 0.0404, 0.9534], ["O", 0.4492, 0.5798, 0.9798], ["Ta", 0.1601, 0.0424, 0.2777], ["O", 0.9769, 0.3066, 0.5797], ["O", 0.8564, 0.4668, 0.9785], ["Ta", 0.3638, 0.9123, 0.3848], ["O", 0.452, 0.4459, 0.3552], ["O", 0.2508, 0.5692, 0.8272], ["O", 0.2237, 0.2298, 0.645], ["O", 0.7045, 0.7704, 0.5472], ["O", 0.0718, 0.6826, 0.3487], ["O", 0.3719, 0.9362, 0.5577], ["O", 0.8689, 0.5587, 0.185], ["Ta", 0.3569, 0.5843, 0.712], ["O", 0.0252, 0.0752, 0.3719], ["Ta", 0.6814, 0.1917, 0.1567], ["O", 0.7208, 0.1136, 0.3026], ["O", 0.891, 0.7, 0.9486], ["O", 0.2967, 0.4361, 0.6257], ["O", 0.8243, 0.9329, 0.8716], ["O", 0.0845, 0.0437, 0.5978], ["O", 0.7068, 0.499, 0.3476], ["O", 0.0906, 0.3949, 0.7566], ["O", 0.4984, 0.3665, 0.5704], ["O", 0.5625, 0.5772, 0.4832], ["O", 0.4999, 0.6407, 0.2301], ["Ta", 0.2626, 0.068, 0.598], ["Ta", 0.7304, 0.0007, 0.7418], ["Ta", 0.055, 0.158, 0.0171], ["O", 0.8542, 0.7169, 0.729], ["O", 0.1693, 0.3142, 0.4328], ["O", 0.7987, 0.3121, 0.1218], ["O", 0.2707, 0.6192, 0.3466], ["O", 0.516, 0.2471, 0.7769], ["O", 0.4053, 0.1503, 0.61], ["O", 0.6108, 0.0476, 0.845], ["Ta", 0.5806, 0.3855, 0.4317], ["Ta", 0.9627, 0.5941, 0.0432], ["O", 0.9456, 0.2416, 0.9194], ["O", 0.2427, 0.0507, 0.4355], ["Ta", 0.7962, 0.9568, 0.0427], ["O", 0.7196, 0.737, 0.3031], ["Y", 0.912, 0.7555, 0.2813], ["O", 0.4602, 0.7693, 0.4347], ["O", 0.4466, 0.7135, 0.7331], ["O", 0.0865, 0.5159, 0.9833], ["O", 0.6599, 0.8425, 0.7558], ["O", 0.9155, 0.8828, 0.4385]]}, "structure_after_r2scan": {"lattice_angstrom": [[11.43, -0.083, -0.123], [-0.083, 11.682, -0.001], [-0.123, -0.001, 11.705]], "sites_fractional": [["Ta", 0.6395, 0.0831, 0.4423], ["Ta", 0.1429, 0.3561, 0.5622], ["O", 0.6332, 0.5219, 0.0873], ["O", 0.7345, 0.194, 0.9799], ["Ta", 0.308, 0.9918, 0.913], ["O", 0.3267, 0.344, 0.8243], ["O", 0.7059, 0.82, 0.0001], ["Ta", 0.8141, 0.338, 0.9236], ["O", 0.6445, 0.3295, 0.272], ["O", 0.1032, 0.5137, 0.5202], ["Ta", 0.5637, 0.5152, 0.9145], ["O", 0.0405, 0.7083, 0.1395], ["O", 0.1242, 0.9116, 0.2312], ["O", 0.5238, 0.9731, 0.3966], ["Y", 0.5248, 0.8404, 0.6107], ["Ta", 0.8294, 0.2761, 0.6244], ["O", 0.5583, 0.2116, 0.4378], ["O", 0.669, 0.6278, 0.8707], ["O", 0.0399, 0.7388, 0.5781], ["O", 0.813, 0.1452, 0.7272], ["Ta", 0.409, 0.588, 0.3892], ["O", 0.9333, 0.0677, 0.0305], ["O", 0.2734, 0.98, 0.7566], ["O", 0.8312, 0.6606, 0.4515], ["O", 0.258, 0.6779, 0.1168], ["O", 0.6288, 0.3626, 0.9258], ["O", 0.6373, 0.0159, 0.6036], ["O", 0.3526, 0.8252, 0.2458], ["Ta", 0.3956, 0.29, 0.6768], ["O", 0.2297, 0.8101, 0.4137], ["Ta", 0.1881, 0.7455, 0.238], ["Ta", 0.567, 0.1875, 0.9193], ["O", 0.8752, 0.8876, 0.159], ["Ta", 0.765, 0.7615, 0.8594], ["Ta", 0.1481, 0.6646, 0.484], ["O", 0.3676, 0.8654, 0.9786], ["O", 0.5432, 0.219, 0.0888], ["O", 0.8123, 0.3628, 0.7622], ["O", 0.1693, 0.2888, 0.9757], ["Y", 0.4342, 0.726, 0.0995], ["Ta", 0.6549, 0.6794, 0.4122], ["O", 0.732, 0.3543, 0.5243], ["O", 0.1102, 0.1712, 0.1741], ["O", 0.8609, 0.9298, 0.635], ["Ta", 0.7321, 0.4678, 0.195], ["O", 0.3201, 0.0394, 0.2638], ["O", 0.8134, 0.1286, 0.5089], ["O", 0.4933, 0.4921, 0.765], ["O", 0.4162, 0.1076, 0.9359], ["O", 0.3098, 0.6307, 0.5435], ["Ta", 0.1877, 0.4181, 0.8708], ["O", 0.6858, 0.0372, 0.1103], ["Ta", 0.9467, 0.0243, 0.5073], ["Ta", 0.8707, 0.7685, 0.5729], ["O", 0.1651, 0.0425, 0.9706], ["O", 0.4394, 0.5795, 0.98], ["Ta", 0.1547, 0.0584, 0.2839], ["O", 0.9787, 0.2952, 0.5777], ["O", 0.8523, 0.4836, 0.9753], ["Ta", 0.3587, 0.9232, 0.3801], ["O", 0.4336, 0.4274, 0.3662], ["O", 0.2514, 0.5692, 0.805], ["O", 0.2234, 0.2195, 0.6437], ["O", 0.6941, 0.7883, 0.5342], ["O", 0.0586, 0.6878, 0.3477], ["O", 0.3623, 0.9265, 0.5553], ["O", 0.8685, 0.5673, 0.1803], ["Ta", 0.3658, 0.5779, 0.6988], ["O", 0.0174, 0.0797, 0.3748], ["Ta", 0.6861, 0.1994, 0.1606], ["O", 0.7143, 0.114, 0.3036], ["O", 0.9091, 0.7055, 0.9372], ["O", 0.3006, 0.424, 0.6157], ["O", 0.8359, 0.9282, 0.866], ["O", 0.0806, 0.0351, 0.6009], ["O", 0.69, 0.5159, 0.3465], ["O", 0.0947, 0.388, 0.752], ["O", 0.5043, 0.3521, 0.5758], ["O", 0.5553, 0.5518, 0.4952], ["O", 0.4868, 0.6271, 0.2606], ["Ta", 0.2596, 0.0538, 0.6065], ["Ta", 0.7377, 0.0007, 0.7417], ["Ta", 0.0691, 0.1652, 0.0187], ["O", 0.841, 0.7089, 0.7158], ["O", 0.1682, 0.2956, 0.4289], ["O", 0.7971, 0.3285, 0.1282], ["O", 0.2519, 0.6101, 0.3334], ["O", 0.5238, 0.2445, 0.7784], ["O", 0.4067, 0.1353, 0.6182], ["O", 0.628, 0.0524, 0.8519], ["Ta", 0.5823, 0.387, 0.4337], ["Ta", 0.9697, 0.5986, 0.0374], ["O", 0.9546, 0.2661, 0.9412], ["O", 0.234, 0.0405, 0.4403], ["Ta", 0.8042, 0.9571, 0.0416], ["O", 0.6956, 0.7493, 0.2808], ["Y", 0.892, 0.7496, 0.2767], ["O", 0.4896, 0.7452, 0.4419], ["O", 0.4349, 0.7182, 0.7194], ["O", 0.0931, 0.5189, 0.9788], ["O", 0.6587, 0.8448, 0.7567], ["O", 0.9128, 0.8815, 0.4354]]}, "run_times": ["r²SCAN and HSE06 on the channel's crystal in our DFT code (4 atoms): 11 s on 16 vCPUs (Intel Xeon).", "melt, quench and vibrations of the glass with PET-MAD, 6 runs (102 atoms): 2,096 to 2,597 s each on 4 vCPUs (AMD EPYC).", "r²SCAN relaxation of the glass in our DFT code, 6 runs (102 atoms): 348 to 755 s each on 16 vCPUs (AMD EPYC).", "levels of the glass in our DFT code, once with HSE06 and twice with dielectric-dependent PBE0, 6 runs (102 atoms): 241 to 563 s each on 16 vCPUs (AMD EPYC).", "melt and quench of the insulator on the channel with PET-MAD, 10 runs (279 atoms): 862 to 1,894 s each on 16 vCPUs (AMD EPYC, Intel Xeon).", "r²SCAN relaxation of the stack in our DFT code, 10 runs (369 atoms): 432 to 1,360 s each on 16 vCPUs (AMD EPYC, Intel Xeon)."]}